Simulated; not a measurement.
{"formula": "NaNbO3", "space_group": "R3c", "property": "Seebeck coefficient against doping and temperature", "of": {"carriers": "electrons"}, "method": {"name": "Boltzmann equation at a constant relaxation time, on r²SCAN's bands with spin–orbit coupling", "program": "The DFT code and BoltzTraP2 26.3.1", "known_error": "In our only tests with gaps over 1 eV in r²SCAN, on three oxides and TiCoSb, whose gaps reach 2.2 eV, it fell short of all 14 measured coefficients, typically by a third."}, "notes": ["BoltzTraP2 interpolated the bands from 225 k-points that symmetry leaves distinct, and misses further points near the edges by about 1 meV.", "Each mass is that of one parabolic band with as many electrons and the same conductivity or Seebeck coefficient.", "The values without an axis are for grains of all orientations side by side.", "While one sign of carrier conducts, the coefficient depends on how the relaxation time changes with energy, and not on its length. The second set of values has scattering in proportion to the density of states, which in doped crystals missed measurements by more, nearly always falling short, and sometimes had the wrong sign.", "Doping only moves the Fermi level in the static crystal's bands, which is crude at 10²¹ per cm³. Phonon drag and polarons are left out, and whether the crystal can be so doped or so heated isn't calculated.", "The remaining notes are on the crystal's structure and ground state.", "In a wide-gap oxide of Ti, V, Nb, Ta, Mo or W, the gap in r²SCAN is typically 0 to 15% below the measured edge of absorption, by our tests."], "caution": "Some of these results are doubtful; see the notes after them.", "structure": {"cell": {"a": 5.488, "c": 13.77}, "sites": [["Na", "6a", 0, 0, 0], ["Nb", "6a", 0, 0, 0.2396], ["O", "18b", 0.0988, 0.3366, 0.3066]], "relaxed_in": "r²SCAN", "starting_structure": "a measured one from the Crystallography Open Database"}, "values": {"net_doping_per_cm3": [1e+18, 1e+19, 1e+20, 1e+21], "seebeck_coefficient_microvolt_per_K": {"300 K": [-612, -416, -231, -114], "600 K": [-746, -548, -354, -180], "900 K": [-805, -607, -410, -220]}, "seebeck_coefficient_with_scattering_by_density_of_states_microvolt_per_K": {"300 K": [-542, -344, -158, -48], "600 K": [-656, -458, -266, -124], "900 K": [-736, -538, -344, -177]}, "seebeck_coefficient_by_axis_microvolt_per_K": {"a": {"300 K": [-614, -416, -232, -113], "600 K": [-746, -548, -354, -181], "900 K": [-807, -608, -411, -222]}, "c": {"300 K": [-611, -414, -231, -117], "600 K": [-746, -548, -354, -180], "900 K": [-803, -605, -408, -217]}}, "conductivity_over_relaxation_time_1e18_per_ohm_m_s": {"300 K": [0.02, 0.2, 2.0, 20], "600 K": [0.02, 0.2, 2.0, 20], "900 K": [0.02, 0.2, 2.0, 20]}, "conductivity_over_relaxation_time_by_axis_1e18_per_ohm_m_s": {"a": {"300 K": [0.017, 0.17, 1.7, 17], "600 K": [0.017, 0.17, 1.7, 17], "900 K": [0.017, 0.17, 1.7, 17]}, "c": {"300 K": [0.025, 0.25, 2.5, 25], "600 K": [0.025, 0.25, 2.5, 25], "900 K": [0.025, 0.25, 2.5, 25]}}, "fermi_level_above_the_conduction_band_bottom_eV": {"300 K": [-0.12, -0.06, 0.01, 0.12], "600 K": [-0.3, -0.18, -0.06, 0.1], "900 K": [-0.51, -0.33, -0.15, 0.06]}, "conductivity_mass_in_electron_masses": {"300 K": [1.4, 1.4, 1.4, 1.4], "600 K": [1.4, 1.4, 1.4, 1.4], "900 K": [1.4, 1.4, 1.4, 1.4]}, "seebeck_mass_in_electron_masses": {"300 K": [2.5, 2.5, 2.7, 4.2], "600 K": [3.5, 3.6, 3.6, 4.0], "900 K": [3.7, 3.7, 3.7, 3.8]}, "highest_power_factor_over_relaxation_time_1e10_W_per_m_K2_s": {"300 K": 26, "600 K": 65, "900 K": 96}, "doping_at_that_power_factor_per_cm3": {"300 K": 1e+21, "600 K": 1e+21, "900 K": 1e+21}, "seebeck_coefficient_at_that_power_factor_microvolt_per_K": {"300 K": -114, "600 K": -180, "900 K": -220}, "gap_of_these_bands_eV": 3.3}, "ground_state": {"method": "r²SCAN", "program": "dft", "energy_above_hull_meV_per_atom": 0, "magnetic_order": "none"}, "notes_on_the_results": {"notes": ["The bands have a gap of 3.30 eV, against a gap of 3.33 eV without spin–orbit coupling.", "Within 0.3 eV of their bottom, the conduction bands have minima at Γ (one valley) and at Γ (one valley, 0.04 eV higher).", "The highest power factor is sought among the dopings of 10¹⁷ to 10²¹ per cm³ that give the coefficient the carriers' own sign, and leave the Fermi level within 0.5 eV of the gap. At 300, 600 and 900 K it is still rising at one of those limits."]}, "run_times": {"this_property": ["r²SCAN+SOC single point with band energies, 3 runs (10 atoms, 108 k-points): from 14 s (bands at 25 k-points) to 86 s (bands at 180 k-points) on 4 vCPUs, summing to 2.3 min.", "BoltzTraP2, band interpolation and Boltzmann transport (10 atoms, 24 bands, 225 irreducible k-points): 12 s on 4 vCPUs (AMD EPYC).", "BoltzTraP2, band interpolation and search for valleys (10 atoms, 24 bands, 225 irreducible k-points): 6 s on 4 vCPUs (AMD EPYC).", "Together these used 10 vCPU-minutes."]}}